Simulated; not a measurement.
{"formula": "Eu3Sb4S9", "space_group": "Pnma", "property": "the gap and the moments in HISS, a hybrid with two range separations", "method": {"name": "a middle-range hybrid, starting from the crystal as relaxed in r²SCAN", "program": "our DFT code", "run_in": "HISS", "in_general": "HISS has exact exchange only at middle range (Lucero et al., 2012). Spin–orbit coupling and zero-point motion are left out. Allowing for those, in our tests it usually beat HSE06 in main-group semiconductors above 1.5 eV (tetrahedral ones mostly within 0.3), copper and silver halides, and wide-gap ionic crystals, though there it stays too narrow. Narrower gaps were too wide, and transition-metal oxides' by up to 3 eV. Our DFT code gives the levels and the moments, and our own scripts find the band edges among them.", "caveats": ["The ground state's runs didn't search the filling of the open d or f shell, so a state of lower energy, perhaps with a gap, may have been missed.", "With divalent europium a hybrid's gap can depend on the code. In HSE06, on the same structures of 18 such crystals, VASP's gap was 6 to about 75% narrower than that of our DFT code, with a median of 13%. The difference was mostly about 0.2 eV, so it matters most in narrow gaps. Our DFT code is probably nearer to HSE06's own result, since its all-electron and PAW gaps agreed within 3% in three such crystals, though no independent code has confirmed that.", "The authors of HISS fitted its three parameters partly to the band gaps of a small set of solids, and this crystal may have been among them."]}, "notes": ["Our DFT code calculated the crystal as relaxed in r²SCAN, with no atom moved and in its magnetic order, in HISS, which has exact exchange only at middle range, on PBE: at most 36%, where two electrons are 0.8 Å apart, and none where they meet or are far apart."], "structure": {"cell": {"a": 16.271, "b": 4.006, "c": 24.175}, "sites": [["Eu", "4c", 0.0534, 0.25, 0.2321], ["Eu", "4c", 0.1234, 0.25, 0.0559], ["Eu", "4c", 0.3239, 0.25, 0.1769], ["Sb", "4c", 0.0931, 0.25, 0.8981], ["Sb", "4c", 0.1633, 0.25, 0.5106], ["Sb", "4c", 0.2538, 0.25, 0.8208], ["Sb", "4c", 0.4699, 0.25, 0.8886], ["S", "4c", 0.0425, 0.25, 0.7007], ["S", "4c", 0.1328, 0.25, 0.3434], ["S", "4c", 0.2501, 0.25, 0.5934], ["S", "4c", 0.2571, 0.25, 0.9696], ["S", "4c", 0.299, 0.25, 0.7244], ["S", "4c", 0.3594, 0.25, 0.3023], ["S", "4c", 0.4355, 0.25, 0.0759], ["S", "4c", 0.4373, 0.25, 0.4644], ["S", "4c", 0.4515, 0.25, 0.6365]], "relaxed_in": "r²SCAN", "starting_structure": "a measured one from the Crystallography Open Database"}, "values": {"band_gap_by_HISS_in_eV": 1.0, "excess_of_the_least_direct_gap_over_the_band_gap_by_HISS_in_eV": 0.05}, "notes_on_the_results": {"notes": ["Band gap (HISS): 1.00 eV, indirect, from a point near k = (0, 0.25, 0) to a point near k = (0, 0, 0.33). Both edges belong to the majority spin. The least direct gap within one spin is 1.04 eV, at a point near k = (0, 0, 0.33). Here k is in the reciprocal axes of the conventional cell. With divalent europium the gap in other hybrids depends on the code: VASP's is usually narrower than our DFT code's.", "Band gap (r²SCAN): none, as the valence and conduction bands overlap, by at least 0.30 eV. The density of states at the Fermi level, averaged over about 0.1 eV, is 0.62 per eV per atom. Its spin polarisation is 91%, in favour of the majority spin. But r²SCAN puts europium's filled 4f states too high, which often closes a gap, and makes what is said of the two spins unreliable. The electrons here nearly fill whole bands, so the real crystal may well be a semiconductor.", "Moments in HISS: Eu1 6.90 (6.79 before), Eu2 6.90 (6.81 before), Eu3 6.90 (6.78 before) μB, with a net moment of 21.00 μB per formula unit."]}, "run_times": {"this_calculation": ["Our DFT code, HISS single point with band energies, 2 runs (64 atoms, 4 k-points, spin-polarised): 67 min (bands at 3 k-points) and 2.1 h (bands at 7 k-points) on 32 vCPUs (AMD EPYC)."]}}